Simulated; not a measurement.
{"formula": "Ta4Nb5Mo", "space_group": "P4/mmm", "property": "plasma frequency and Fermi velocity", "method": {"name": "r²SCAN", "program": "The DFT code and BoltzTraP2 26.3.1", "known_error": "In our tests on 28 metals, its plasma frequencies missed the measured ones by 13% in the median and were mostly too high, most of all in the magnets Fe and FeSn, at 1.7 and 2.6 times the measured."}, "notes": ["BoltzTraP2 interpolated the bands from 1890 irreducible k-points. The sums over the Fermi surface are at 300 K, without spin–orbit coupling. The plasma frequency is Drude's, unscreened. All electrons are taken to have one mean free path λ, which isn't calculated. Correlations that make electrons heavier are left out."], "values": {"plasma_frequency_eV": 7.51, "rms_fermi_velocity_1e5_m_per_s": 5.7, "resistivity_times_mean_free_path_1e-16_ohm_m2": 5.3, "lowest_plasma_frequency_eV": 6.33, "highest_plasma_frequency_eV": 8.04, "resistivity_times_mean_free_path_along_best_axis_1e-16_ohm_m2": 4.57, "resistivity_times_mean_free_path_along_worst_axis_1e-16_ohm_m2": 7.8}, "structure": {"cell": {"a": 3.278, "c": 16.517}, "sites": [["Ta", "2g", 0, 0, 0.101], ["Ta", "2g", 0, 0, 0.3019], ["Nb", "1c", 0.5, 0.5, 0], ["Nb", "2h", 0.5, 0.5, 0.2018], ["Nb", "2h", 0.5, 0.5, 0.4051], ["Mo", "1b", 0, 0, 0.5]], "relaxed_in": "r²SCAN", "starting_structure": "a calculated one from the Alexandria database"}, "ground_state": {"method": "r²SCAN", "program": "dft", "energy_above_hull_meV_per_atom": 29, "magnetic_order": "none"}, "notes_on_the_results": {"notes": ["The plasma frequency is 8.04 eV in the ab plane and 6.33 along c, with a root mean square of 7.51. On their own k-mesh, these sums have 1.18 states per eV and atom at the Fermi level.", "The resistivity times λ is 4.57 × 10⁻¹⁶ Ω m² in the ab plane and 7.80 along c, with a harmonic mean of 5.30."]}, "run_times": {"this_property": ["r²SCAN single point with band energies (10 atoms, 288 k-points, bands at 56 k-points): 18 s on 4 vCPUs (AMD EPYC).", "r²SCAN single point with band energies, 9 runs (10 atoms, 288 k-points): from 9 s (bands at 128 k-points) to 26 s (bands at 945 k-points) on 16 vCPUs (AMD EPYC), summing to 2.6 min.", "BoltzTraP2, band interpolation and Boltzmann transport, 5 runs (10 atoms, 15 bands): from 10 s (56 irreducible k-points) to 47 s (1,890 irreducible k-points) on 4 vCPUs (AMD EPYC), summing to 94 s.", "Together these used 49 vCPU-minutes."]}}